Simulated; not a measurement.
{"material": "A free film of non-polar orthorhombic (Pbcn) ZrO2 with (011) faces, 8 layers of cations thick, at its crystal's own lattice, with 3 × (H2O taken up) on each face of the cell", "series": ["A free film of non-polar orthorhombic (Pbcn) ZrO2 with (011) faces, 8 layers of cations thick, at its crystal's own lattice, with both faces ended alike. What changes is the ending.", "A free film of ZrO2 with faces that come from the fluorite cube's {110}, 8 layers of cations thick, at its crystal's own lattice, with 3 × (H2O taken up) on each face of the cell. What changes is the phase and its face.", "A free film of a compound in the phase non-polar orthorhombic (Pbcn) with (011) faces, 8 layers of cations thick, at its crystal's own lattice, with 3 × (H2O taken up) on each face of the cell. What changes is the compound.", "A free film of non-polar orthorhombic (Pbcn) ZrO2 with (011) faces, 8 layers of cations thick, at its crystal's own lattice, with n × (H2O taken up) on each face of the cell. What changes is the number n."], "method": "Plane-wave PAW DFT in VASP 6.6.1, with static nuclei and a 600 eV cutoff, on a neutral periodic film of Zr16O38H12 with 14 Å of vacuum and a dipole correction. It was cut from the crystal's r²SCAN+rVV10 structure (indexed on a cell of 5.029, 5.615 and 5.183 Å at 90.0°, 90.0° and 90.0°), with a face of 5.029 × 7.641 Å at 90.0°. Energies are on a 2×1 k-mesh that is shifted off Γ. Levels are on a 2×2 one with Γ, which can miss a band's edge, and so are HSE06's energies, as differences from r²SCAN+rVV10's. One-shot HSE06 is HSE06's energy and levels on r²SCAN+rVV10's orbitals, without self-consistency. There is no vibrational energy, substrate or electrode. The learned potential PET-MAD, with an electrostatic term of ours, relaxed 1881 arrangements of a face on 3 cuts of the crystal, with the inside held, and then 96 whole films. It also relaxed 5 starts made from the forms that like films take at another thickness or strain, in a smaller cell or in a like compound. With steps from PET-MAD, r²SCAN+rVV10 relaxed 6 structures, and this is the lowest that keeps the phase. The others ended +0.01, +0.03, +0.03, +0.04 and -0.26 eV from it. No larger cell was searched, and no other phase unless this film or a like one fell into it. Every atom was free, with no symmetry. The other functionals' values are single points on that structure and on its crystal's. By our own marks, a film keeps its phase if at most a twentieth of its middle layers' bonds break, as few are new, and as vectors they lie within 0.35 Å of the crystal's on average. A bond that moves by over 1.2 Å counts as broken.", "known_errors": ["r²SCAN+rVV10's adsorption energies of water, with no vibrations, against 10 heats measured on oxides' powders: 39% off on average (our mark is 25%), and 10 are too large in size; the changes between them are 59% off (mark 50%), and 26 of 33 go the right way. This missed our marks.", "r²SCAN+rVV10's adsorption energies of water and ammonia, with no vibrations, against 6 from thermal desorption off single faces of TiO2 and MgO: 24% off on average (our mark is 25%), and 5 are too large in size; the changes between them are 40% off (mark 50%), and 6 of 6 go the right way. This met our marks.", "r²SCAN+rVV10's surface energies with water, against 7 measured on powders: 62% off on average (our mark is 25%), and 0 are too large in size; the changes between them are 92% off (mark 50%), and 13 of 17 go the right way. This missed our marks.", "The crystals' ionisation energies in HSE06, one-shot or self-consistent, against 9 from photoemission on oxides and GaN: 7% off on average (our mark is 10%), and 3 are too large in size; the changes between them are 71% off (mark 50%), and 24 of 27 go the right way. This missed our marks.", "A search with twice the effort, from another seed, found a lower form, by over 0.02 J/m², in 3 of 34 films with an ending or moved ions that keep their phase. The largest gain was 0.09 J/m², or 8% of their mean surface energy.", "The records give the forms so found, but a film with no such start may have missed as much.", "With hydrogen on the faces, the levels depend on which of several nearly tied arrangements is lowest. In 33 of our first 94 watered films with several forms, those within 0.1 eV of each other differed by over 0.5 eV in the vacuum's step, and by up to 1.9 eV, or 30% of an ionisation energy.", "In PBEsol, Quantum ESPRESSO's energies for each area differ from VASP's by 1.1% on average, in 82 of our bare films.", "On average over the 319 of our bare ZrO2 films that had both, one-shot HSE06 differs from self-consistent HSE06 by 0.2% in the energy for each area, +0.05 eV (+0.6%) in the ionisation energy and +0.12 eV (+2.4%) in the gap."], "doubts": ["Some of these results are doubtful; see the notes after them."], "thickness_at_the_crystal's_density_nm": 1.52, "r²SCAN+rVV10_phase": "Of the 66 bonds that its middle has as cut, it has broken 0, and it has made 0 new. As vectors they lie 0.08 Å from the crystal's. The coordination there is 5.7. So it keeps its phase. It is only metastable, as another film that was found lies 0.26 eV a cell (17 meV per cation) lower in r²SCAN+rVV10, at the same lattice. Of the 66 bonds that that one's middle has as cut, it has broken 0, and it has made 12 new. As vectors they lie 0.36 Å from the crystal's. The coordination there is 6.0. So it has left its phase, as it was cut. Of the compound's crystals that we calculated, each turned and strained to fit, the nearest to its middle is tetragonal (P4₂/nmc), with the atoms a root-mean-square 0.16 Å off, and the next is cubic P-43m (the rhombohedral R3m phase before any strain), at 0.25 Å. That is no close fit.", "energies": {"about": "The film's energy over that of its crystal and the gases, for the area of its two faces, so it's their mean. The cell takes up 6 H2O, as free molecules at 0 K.", "surface_energy_J_per_m2": {"r²SCAN+rVV10": -0.14, "r²SCAN": -0.178, "PBEsol": -0.205, "LDA": -0.452, "one-shot HSE06": -0.052}, "the_compound's_usual_phase": "monoclinic (P2₁/c)", "the_film's_energy_over_that_phase's_crystal_and_the_gases_meV_per_cation": {"r²SCAN+rVV10": 100.5, "r²SCAN": 72.7, "PBEsol": 98.1, "LDA": 62.8, "one-shot HSE06": 92.8}, "its_own_crystal's_part_of_that_meV_per_cation": {"r²SCAN+rVV10": 142.5, "r²SCAN": 125.9, "PBEsol": 159.5, "LDA": 198.1, "one-shot HSE06": 108.6}, "coverage": "7.81 × (H2O taken up) per nm²", "energy_of_the_change_from_the_bare_film_eV": {"for": "each (H2O taken up)", "r²SCAN+rVV10": -1.615, "r²SCAN": -1.506, "PBEsol": -1.376, "LDA": -1.67, "one-shot HSE06": -1.345, "methods_agree_on_the_sign": "yes"}}, "r²SCAN+rVV10_stress": {"about": "The film's stress beyond its crystal's, as the mean of its two faces. It's positive where a face would shrink, and x is along the cell's first axis.", "surface_stress_N_per_m": {"xx": 1.38, "yy": 3.87, "xy": -0.31}}, "levels_eV": {"the_top's_vacuum_over_the_bottom's": {"r²SCAN+rVV10": -0.53, "r²SCAN": -0.53, "PBEsol": -0.49, "LDA": -0.5}, "about_the_edges": "Against the vacuum beside each face. The film's own edges are its last filled and first empty levels, wherever in the film they lie. The crystal's edges are those of the bulk, placed by the mean potential at the middle layers' cations, so they leave out surface states and confinement.", "the_film's_own_edges": {"r²SCAN+rVV10": {"top": {"ionisation_energy": 6.12, "electron_affinity": 1.41}, "bottom": {"ionisation_energy": 6.65, "electron_affinity": 1.94}, "gap": 4.71}, "one-shot HSE06": {"top": {"ionisation_energy": 6.89, "electron_affinity": 0.93}, "bottom": {"ionisation_energy": 7.42, "electron_affinity": 1.45}, "gap": 5.96}}, "the_crystal's_edges": {"r²SCAN+rVV10": {"top": {"ionisation_energy": 6.35, "electron_affinity": 1.27}, "bottom": {"ionisation_energy": 6.88, "electron_affinity": 1.8}, "gap": 5.08}, "one-shot HSE06": {"top": {"ionisation_energy": 7.1, "electron_affinity": 0.77}, "bottom": {"ionisation_energy": 7.63, "electron_affinity": 1.29}, "gap": 6.34}}, "change_in_the_crystal's_ionisation_energy_from_the_bare_film_as_the_faces'_mean": {"r²SCAN+rVV10": 0.24, "one-shot HSE06": 0.24, "methods_agree_on_the_sign": "yes"}}, "r²SCAN+rVV10_structure": {"about": "Coordinations are Hoppe's effective ones, with their weighted bond lengths. An anion's charge is Bader's, with its hydrogens'. A face's anions are those down to 1.2 Å under its outer layer of cations. As cut, each layer has cations at more than one height, and the spacings are between the layers' mean heights, not between single planes.", "space_group_within_0.05_A": "P1", "its_cut_leaves_two_like_faces": true, "the_crystal": {"coordination": 5.7, "bond_A": 2.096, "bader_charge_e": 2.69, "anions": ["8 O on 3 cations at 2.11 Å, -1.34 e"]}, "layers_of_cations_from_the_top": {"coordination": [5.6, 5.6, 5.7, 5.7, 5.8, 5.7, 5.8, 5.8], "bond_A": [2.108, 2.102, 2.098, 2.098, 2.098, 2.097, 2.109, 2.123], "bader_charge_e": [2.7, 2.68, 2.68, 2.69, 2.69, 2.68, 2.69, 2.7]}, "spacings_between_them_A": [1.869, 1.942, 1.914, 1.909, 1.921, 1.928, 1.872], "their_changes_from_the_crystal's_percent": [-1.9, 2.0, 0.5, 0.2, 0.9, 1.3, -1.7], "each_face's_anions_and_any_foreign_ones_inside": {"top": ["1 O on 2 cations at 2.03 Å, -1.30 e", "1 O on 3 cations at 2.13 Å, -1.32 e", "2 OH on 1 cation at 2.08 Å, -0.69 e", "2 OH on 2 cations at 2.20 Å, -0.71 e", "1 OH2 on 1 cation at 2.35 Å, -0.01 e"], "bottom": ["3 O on 3 cations at 2.14 Å, -1.33 e", "2 OH on 1 cation at 2.08 Å, -0.68 e", "2 OH on 2 cations at 2.18 Å, -0.70 e", "1 OH2 on 1 cation at 2.30 Å, +0.00 e"]}, "cell_A": [[5.029, 0.0, 0.0], [0.0, 7.641, 0.0], [0.0, 0.0, 32.6]], "fractional_positions": {"H": "0.7179 0.5469 0.7851; 0.0979 0.6426 0.7649; 0.2692 0.8168 0.7643; 0.1777 0.1307 0.7605; 0.9075 0.8804 0.7322; 0.0684 0.4222 0.7301; 0.2844 0.4427 0.2696; 0.3583 0.8629 0.2618; 0.6083 0.6171 0.2408; 0.5389 0.1426 0.2345; 0.7030 0.9626 0.2302; 0.1663 0.2599 0.2149", "O": "0.2826 0.6877 0.7664; 0.7922 0.5310 0.7582; 0.2374 0.0304 0.7454; 0.7371 0.8502 0.7201; 0.2098 0.4090 0.7098; 0.7075 0.2690 0.6967; 0.2996 0.7879 0.6832; 0.7780 0.5813 0.6626; 0.2507 0.1261 0.6478; 0.7331 0.9805 0.6411; 0.2223 0.5242 0.6262; 0.7209 0.3073 0.6046; 0.2380 0.8578 0.5889; 0.7729 0.7038 0.5833; 0.2734 0.2605 0.5663; 0.7747 0.0349 0.5465; 0.2674 0.5914 0.5302; 0.7297 0.4333 0.5243; 0.2252 0.9892 0.5081; 0.7232 0.7639 0.4879; 0.2293 0.3220 0.4710; 0.7679 0.1617 0.4656; 0.2718 0.7174 0.4488; 0.7685 0.4903 0.4286; 0.2678 0.0495 0.4122; 0.7280 0.8910 0.4079; 0.2127 0.4463 0.3872; 0.7252 0.2139 0.3704; 0.2001 0.7807 0.3527; 0.7213 0.6406 0.3502; 0.2880 0.1724 0.3286; 0.7637 0.9498 0.3114; 0.7969 0.3832 0.2955; 0.2899 0.5276 0.2926; 0.1813 0.8932 0.2710; 0.7213 0.7154 0.2469; 0.2469 0.2497 0.2416; 0.7207 0.0901 0.2321", "Zr": "0.5319 0.5871 0.7102; 0.4925 0.0485 0.6952; 0.9792 0.3287 0.6518; 0.0151 0.7797 0.6389; 0.5016 0.0629 0.5916; 0.4932 0.5086 0.5800; 0.9957 0.7899 0.5338; 0.0014 0.2348 0.5204; 0.5021 0.5203 0.4753; 0.4964 0.9636 0.4618; 0.9971 0.2486 0.4160; 0.9981 0.6905 0.4032; 0.4974 0.9616 0.3577; 0.5105 0.4105 0.3432; 0.9476 0.6900 0.2985; 0.9886 0.1521 0.2875"}}, "notes_on_the_results": {"doubts": ["ZrO2's free Pbcn crystal isn't quite a minimum in r²SCAN+rVV10. ", "The bare film that its change counts from lies on another cut of the crystal, so that change includes rearranging the film from one cut to the other.", "The bare film that its change counts from is only metastable, 0.10 J/m² over one that has left the phase, in r²SCAN+rVV10.", "No barrier towards the lower film was calculated, so this one may only rest on a shoulder on the way there."]}, "run_times": ["a crystal's r²SCAN+rVV10 relaxation in VASP, with steps from PET-MAD, 10 runs (12 to 24 atoms): 274 to 1,537 s each on 16 vCPUs (AMD EPYC, Intel Xeon).", "a search of the faces with the learned potential PET-MAD, 9 runs (48 to 66 atoms): 145 to 790 s each on 16 vCPUs (AMD EPYC, Intel Xeon).", "a film's r²SCAN+rVV10 relaxation in VASP, with steps from PET-MAD, 15 runs (48 to 66 atoms): 416 to 2,215 s each on 16 vCPUs (AMD EPYC, Intel Xeon).", "relaxations with the learned potential PET-MAD, 8 runs (48 to 66 atoms): 37 to 85 s each on 8 vCPUs (AMD EPYC, Intel Xeon).", "a film's single points in VASP, in r²SCAN+rVV10, r²SCAN, PBEsol and the LDA, with Bader's charges by critic2, 2 runs (48 to 66 atoms): 701 to 1,463 s each on 16 vCPUs (AMD EPYC, Intel Xeon).", "a film's one-shot HSE06 single point in VASP, after one in r²SCAN+rVV10, 2 runs (48 to 66 atoms): 669 to 1,265 s each on 16 vCPUs (AMD EPYC, Intel Xeon).", "a crystal's single points in VASP, in r²SCAN+rVV10, r²SCAN, PBEsol and the LDA, with Bader's charges by critic2 (12 atoms): 126 s on 8 vCPUs (AMD EPYC).", "a crystal's one-shot HSE06 single point in VASP, after one in r²SCAN+rVV10, 3 runs (12 atoms): 118 to 199 s each on 8 vCPUs (AMD EPYC).", "a crystal's single points in VASP, in r²SCAN+rVV10, r²SCAN, PBEsol and the LDA, with Bader's charges by critic2, 2 runs (12 atoms): 179 to 256 s each on 16 vCPUs (AMD EPYC).", "a film's HSE06 single point in VASP, after one in r²SCAN+rVV10 (48 atoms): 4,533 s on 32 vCPUs (Intel Xeon).", "a crystal's HSE06 single point in VASP, after one in r²SCAN+rVV10 (12 atoms): 683 s on 16 vCPUs (Intel Xeon).", "a molecule's r²SCAN+rVV10 relaxation in VASP, and its single points in the other functionals (3 atoms): 457 s on 16 vCPUs (AMD EPYC).", "a crystal's r²SCAN+rVV10 relaxation in VASP, with steps from PET-MAD, 2 runs (12 atoms): 330 to 446 s each on 8 vCPUs (Intel Xeon)."]}